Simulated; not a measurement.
{"formula": "MnGa2AsO8", "space_group": "Cmmm", "property": "electric field gradients and quadrupole couplings", "method": {"name": "r²SCAN+U (U = 1.7 eV on Mn)", "program": "dft", "known_error": "In our tests on 74 crystals, none a known magnet or with a U, 83 quadrupole couplings lay typically 10% from the measured ones, but small ones can be far off, and in four salts with nearly degenerate d orbitals Fe's Mössbauer splittings were mostly 1.6 to 3 times too large."}, "notes": ["The gradients are for atoms at rest. Vzz is the tensor's principal value of largest size. A coupling is the size of eQVzz/h, for the isotope's tabulated quadrupole moment Q (Stone, IAEA, INDC(NDS)-0833, 2021). A site's number counts its element's sites in the structure's order.", "The gradients are those of the magnetic state, whose order, uneven filling of the orbitals or slight distortion can give a site a gradient or an asymmetry that the structure's symmetry forbids. Where it makes a site's atoms differ, the largest is given. An NQR line leaves out the hyperfine field of that order, which would split it.", "The remaining notes are on the crystal's structure and ground state.", "r²SCAN+U can choose the wrong magnetic order, or give one to a crystal that really has none."], "caution": "Some of these results are doubtful; see the notes after them.", "structure": {"cell": {"a": 6.196, "b": 6.443, "c": 5.8}, "sites": [["Mn", "2a", 0, 0, 0], ["Ga", "4l", 0, 0.5, 0.2511], ["As", "2d", 0, 0, 0.5], ["O", "4g", 0.2987, 0, 0], ["O", "4h", 0.2936, 0, 0.5], ["O", "8n", 0, 0.1857, 0.2581]], "relaxed_in": "r²SCAN+U (U = 1.7 eV on Mn)", "starting_structure": "a calculated one from the Alexandria database"}, "values": {"sites": {"Mn": {"Vzz_1e21_V_per_m2": 4.93, "asymmetry": 0.92, "isotope": "55Mn", "quadrupole_coupling_size_MHz": 39.3, "highest_NQR_line_MHz": 10.5}, "Ga": {"Vzz_1e21_V_per_m2": 5.8, "asymmetry": 0.22, "isotope": "69Ga", "quadrupole_coupling_size_MHz": 24.0, "highest_NQR_line_MHz": 12.1}, "As": {"Vzz_1e21_V_per_m2": 2.14, "asymmetry": 0.12, "Vzz_axis": "along b", "isotope": "75As", "quadrupole_coupling_size_MHz": 16.1, "highest_NQR_line_MHz": 8.08}, "O1": {"Vzz_1e21_V_per_m2": 4.98, "asymmetry": 0.31, "isotope": "17O", "quadrupole_coupling_size_MHz": 3.08, "highest_NQR_line_MHz": 0.908}, "O2": {"Vzz_1e21_V_per_m2": 10.5, "asymmetry": 0.72, "isotope": "17O", "quadrupole_coupling_size_MHz": 6.52, "highest_NQR_line_MHz": 1.81}, "O3": {"Vzz_1e21_V_per_m2": -10.7, "asymmetry": 0.55, "isotope": "17O", "quadrupole_coupling_size_MHz": 6.6, "highest_NQR_line_MHz": 1.88}}}, "ground_state": {"method": "r²SCAN+U", "program": "dft", "energy_above_hull_meV_per_atom": 93, "magnetic_order": "ferromagnetic"}, "notes_on_the_results": {"notes": ["By Löwdin's projections, As's p orbital along the axis of Vzz holds 0.65 electrons, and the two across it 0.66 each on average. These counts move charge from anions to cations, so they compare only between sites with like neighbours, and to about 0.03 electron. In our tests an imbalance of under 0.2 electron followed the gradient poorly.", "At Mn, Ga, O1, O2 and O3, a coarser mesh of k-points may change the gradient by up to a quarter, or by 0.04 × 10²¹ V/m² where it is small.", "Where the asymmetry is near 1, Vzz's sign and axis say little.", "The remaining notes are on the crystal's structure and ground state.", "The electrons with a U may settle in several states, and this is the lowest that a search found in this cell.", "The ground state's Fermi level lies about 0.6 eV below a gap of about 1.5 eV, with 1 hole between them for every 12 atoms.", "The crystal comes out as a metal with its U, which suits insulators: a U favours moments, and an order of charges or orbitals that would open a gap can be missed."]}, "run_times": {"this_property": ["r²SCAN+U single point with electric field gradients, 2 runs (12 atoms, spin-polarised): 31 s (768 k-points) and 54 s (1,568 k-points) on 16 vCPUs (AMD EPYC).", "r²SCAN+U single point (12 atoms, 768 k-points, spin-polarised): 44 s on 16 vCPUs (AMD EPYC).", "Together these used 34 vCPU-minutes."]}}